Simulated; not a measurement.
{"formula": "Ti2RuGa2", "space_group": "P4/mbm", "property": "Mössbauer parameters", "of": {"nucleus": "99Ru"}, "method": {"name": "r²SCAN", "program": "dft", "known_error": "In our tests its isomer shifts missed 11 measured ones by 0.06 mm/s on average, of a range of 1.9."}, "notes": ["The parameters are for atoms at rest. Velocities are for the γ ray of 89.4 keV. The coupling is eQVzz, for the excited level's tabulated quadrupole moment Q of +231 mb (Stone, IAEA, INDC(NDS)-0833, 2021).", "The isomer shift is against Ru metal, from the density at the nucleus by a straight line that is fitted to the measured shifts of 11 sites. Four of those are complex ions, which we calculated in salts of our own choice. We haven't compared this nucleus's calculated couplings with measured ones."], "values": {"sites": {"Ru": {"isomer_shift_mm_per_s": -0.32, "quadrupole_coupling_mm_per_s": 0.83, "Vzz_1e21_V_per_m2": 10.7, "asymmetry": 0, "Vzz_axis": "along c"}}}, "structure": {"cell": {"a": 6.583, "c": 3.475}, "sites": [["Ti", "4g", 0.1704, 0.6704, 0], ["Ru", "2b", 0, 0, 0.5], ["Ga", "4h", 0.3675, 0.8675, 0.5]], "relaxed_in": "r²SCAN", "starting_structure": "a calculated one from the Alexandria database"}, "ground_state": {"method": "r²SCAN", "program": "dft", "energy_above_hull_meV_per_atom": 89, "magnetic_order": "none"}, "notes_on_the_results": {"notes": ["By Löwdin's projections, Ru's d orbitals hold 7.35 electrons, and dxy + dx²−y² − (dxz + dyz)/2 − dz² is 0.00, with z along the axis of Vzz. These counts move charge from anions to cations, so they compare only between sites with like neighbours, and to about 0.03 electron. A positive imbalance makes Vzz more positive, but uneven p orbitals, which aren't counted, often outweigh it."]}, "run_times": {"this_property": ["r²SCAN single point with electric field gradients (10 atoms, 2,592 k-points): 19 s on 16 vCPUs (Intel Xeon).", "r²SCAN single point with electric field gradients (10 atoms, 1,176 k-points): 26 s on 4 vCPUs (AMD EPYC).", "r²SCAN single point (10 atoms, 576 k-points): 22 s on 4 vCPUs (AMD EPYC).", "Together these used 8.3 vCPU-minutes."]}}